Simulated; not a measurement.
{"formula": "ZnAlSbTe", "space_group": "R3m", "property": "point defect", "of": {"defect": "Te on Sb's site"}, "method": {"name": "HSE06 supercell at one k-point, with the atoms held where r²SCAN+rVV10 left them after a search in PBEsol, and corrected for its size", "program": "VASP 6.6.1, with our DFT code for the band gap and the permittivities, and pydefect 0.10.1 for the correction", "known_error": "This sort of defect wasn't checked systematically, but donors' levels deeper than 0.1 eV were 0.3 eV from measured ones on average, and anion vacancies' 0.5 eV."}, "notes": ["Charges from +1 to −1 were calculated, in a supercell of 48 atoms whose images lie 11.5 Å apart. There, at one mean-value k-point, away from Γ, VASP relaxed twelve defect structures with PBEsol, and then, with r²SCAN+rVV10, the best at each charge that the defect held. A relaxation stops, often at its first step in the second functional, once it is predicted to gain under 4 meV more in the first or 8 meV in the second, and that gain is counted. One that runs out of steps may have up to 50 meV left. The size correction (after Kumagai and Oba) uses a static permittivity of 11.0 to 11.2 by axis.", "Only the nearest neighbours are listed, so longer bonds may be left out.", "The remaining notes are on the crystal's structure and ground state.", "The gap in r²SCAN+rVV10 is typically 20 to 30% too narrow, by our tests.", "With spin–orbit coupling a gap in r²SCAN+rVV10 is usually too narrow, so it needn't be nearer the real one than the gap without."], "values": {"host_band_gap_eV": 2.05, "stable_charges": [1, -1], "transition_levels": [{"charges": "+1/-1", "above_valence_band_eV": 1.9, "below_conduction_band_eV": 0.15}]}, "structure": {"cell": {"a": 4.33, "c": 21.197}, "sites": [["Zn", "3a", 0, 0, 0], ["Al", "3a", 0, 0, 0.4969], ["Sb", "3a", 0, 0, 0.1229], ["Te", "3a", 0, 0, 0.6225]], "relaxed_in": "r²SCAN+rVV10", "starting_structure": "a calculated one from the Alexandria database"}, "ground_state": {"method": "r²SCAN+rVV10", "program": "our DFT code", "energy_above_hull_meV_per_atom": 9, "magnetic_order": "none"}, "notes_on_the_results": {"notes": ["VASP then ran HSE06 on three of the defect's structures and on the perfect cell, with the atoms held. Those are the states that were stable in r²SCAN or might become so, and the hybrid hasn't tested any other charge. The valence-band top is the perfect cell's highest level, moved by r²SCAN's step from its k-point to the true top, and the gap of 2.1 eV is HSE06's by our DFT code. These values leave out spin–orbit coupling, which narrows the ground state's gap by 0.22 eV.", "As the Fermi level rises through the gap, the defect's charge goes from +1 to −1. (+1/−1) lies 1.90 eV above the valence-band top and 0.15 eV below the conduction-band bottom. It takes more than one electron at once (negative U), and there the charge 0 lies 0.14 eV higher by a hydrogen-like estimate.", "Counting from the valence-band top, the study from r²SCAN+rVV10's energies, in the same gap, has (+1/−1) at 1.74 eV.", "At a charge of +1, it has 1 Zn at 2.72 Å and 3 Al at 2.73 Å, where Sb had 1 Zn at 2.60 Å and 3 Al at 2.64 Å. At a charge of −1, it has 3 Al at 2.68 Å, where Sb had 1 Zn at 2.60 Å and 3 Al at 2.64 Å (of which 1 Zn is now 4.62 Å away), and one Zn atom has moved 2.1 Å away from the defect's site."]}, "run_times": {"this_property": ["Our DFT code, r²SCAN single point, 2 runs (4 atoms): 4 s (108 k-points) and 7 s (392 k-points) on 4 vCPUs (Intel Xeon 6975P-C).", "Our DFT code, r²SCAN single point with band energies, 3 runs (4 atoms): from 6 s (196 k-points, bands at 4 k-points) to 7 s (108 k-points, bands at 9 k-points) on 4 vCPUs, summing to 20 s.", "Our DFT code, HSE06 single point (4 atoms, 108 k-points): 27 s on 16 vCPUs (AMD EPYC).", "Our DFT code, r²SCAN DFPT Γ-point phonons, permittivity and Born charges with their ground state (4 atoms, 196 k-points, further k-points of its own for the field's response): 30 s on 16 vCPUs (AMD EPYC).", "pydefect, finite-size charge corrections, 13 runs: 2 to 3 s each on 4 vCPUs (AMD EPYC), summing to 29 s.", "Its runs, timed or not, include those on the perfect crystal, and the semilocal search for the defect's structures."]}}